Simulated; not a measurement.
{"formula": "Ba2ErCl7", "space_group": "P2_1/c", "property": "orbital make-up of the electronic states", "method": {"name": "r²SCAN+rVV10, with Löwdin's projections of the states", "program": "our DFT code", "known_error": "In our tests on 61 crystals, our DFT code and VASP agreed within 0.05 eV on a centre and 1 point on a share nine times in ten, but another choice of orbitals often changes a share by 10 to 60% of itself, and typically moves a centre by 0.1 eV, or by 0.3 for an early metal's d and 0.7 for a metal's p."}, "notes": ["Our DFT code projects the states on free atoms' orbitals, made orthogonal by Löwdin's method, and our own script averages over energy, so counts and shares are approximate.", "A shell's centre is the mean energy of the middle 80% of its filled states, over all its element's atoms, and its marks are the means around their 10% and 90% points. Its count includes its share of the bonds, so a formally empty shell has one too.", "Energies are from the valence-band top, and states are counted down to −17 eV. A shell may have gaps between its marks, so its centre is a mean and needn't be a level. Weight in a distant band can pull a mark far out, and the centre too.", "The shares of the highest filled and the lowest empty state are means over any states that are degenerate with them. Those within 0.3 eV can differ, since a flatter band nearby can outweigh that state.", "The rest of the states lies in shells that aren't named, such as most elements' outer s, or in no orbital, as between the atoms. Most metals' empty p shells aren't projected on, so their neighbours' counts and shares take in part of that weight.", "The empty d shell of Ba is projected on for the shares, and not for the counts.", "The d shells of Ba and Er are wide enough to take in part of the neighbours' states, so their weight in the filled states can be too high.", "These states are calculated without spin–orbit coupling, which would split Ba 5p.", "The remaining notes are on the crystal's structure and ground state.", "Er is calculated as trivalent, with its 4f electrons held in the core, so their moment and levels are left out. Its PAW file is pslibrary's, regenerated with an added f projector that was set by agreement with VASP.", "The gap in r²SCAN+rVV10 is usually too narrow, but the 4f levels that are left out, above all Pr's and Tb's, can really lie inside a wide gap, and make the real one narrower still."], "caution": "The crystal's structure or ground state is in some doubt; see the notes after the results.", "values": {"filled_shells": {"Ba 5p": {"electrons_per_atom": 6.0, "centre_eV": -10.58, "lower_mark_eV": -10.9, "upper_mark_eV": -10.4}, "Er 5d": {"electrons_per_atom": 1.7, "centre_eV": null, "lower_mark_eV": null, "upper_mark_eV": -1.1}, "Cl 3p": {"electrons_per_atom": 5.6, "centre_eV": -1.39, "lower_mark_eV": -2.6, "upper_mark_eV": -0.3}}, "shares_within_0.3_eV_of_the_valence_band_top_percent": {"Cl 3p": 97, "Ba 5d": 2, "the rest": 1}, "shares_within_0.3_eV_of_the_conduction_band_bottom_percent": {"Er 5d": 72, "Ba 5d": 11, "Cl 3p": 7, "the rest": 9}, "shares_of_the_highest_filled_state_percent": {"Cl 3p": 98, "Ba 5d": 1, "the rest": 1}, "shares_of_the_lowest_empty_state_percent": {"Er 5d": 67, "Ba 5d": 18, "Cl 3p": 6, "the rest": 9}}, "structure": {"cell": {"a": 6.74, "b": 15.465, "c": 10.463, "beta": 90.56}, "sites": [["Ba", "4e", 0.2363, 0.0611, 0.3238], ["Ba", "4e", 0.2366, 0.7201, 0.4506], ["Er", "4e", 0.283, 0.1268, 0.782], ["Cl", "4e", 0.0116, 0.2429, 0.3022], ["Cl", "4e", 0.0131, 0.105, 0.586], ["Cl", "4e", 0.2094, 0.5408, 0.2861], ["Cl", "4e", 0.2114, 0.1396, 0.0296], ["Cl", "4e", 0.3678, 0.5701, 0.6225], ["Cl", "4e", 0.5001, 0.2284, 0.2961], ["Cl", "4e", 0.4977, 0.6044, 0.9287]], "relaxed_in": "r²SCAN+rVV10", "starting_structure": "a measured one from the Crystallography Open Database"}, "ground_state": {"method": "r²SCAN+rVV10", "program": "our DFT code", "energy_above_hull_meV_per_atom": 0, "magnetic_order_without_4f_moments": "none"}, "notes_on_the_results": {"notes": ["Part of Er 5d lies far down, among the s bands, which pull its lower mark down to −13.6 eV, and can pull its centre too, which comes out at −3.89 eV, so neither is given as a value.", "The highest energy at which Ba 5p holds most of the states is −10.28 eV, and the next band begins 6.95 eV above that.", "The remaining notes are on the crystal's structure and ground state.", "Learned potentials relaxed some other structures of this formula and put them higher, and DFT didn't calculate them, so one may still be lower."]}, "run_times": {"this_property": ["Our DFT code, r²SCAN+rVV10 single point with density of states, 2 runs (40 atoms, 36 k-points, 216-point k-mesh for the density of states): 4.8 to 5.3 min each on 16 vCPUs.", "Of these, the runs added for the analysis of the shells (methods run: r²SCAN+rVV10) used 86 vCPU-minutes.", "Of these, the runs added for the analysis of the band edges (methods run: r²SCAN+rVV10) used 76 vCPU-minutes.", "A calculation may also rest on runs that weren't added for it."]}}